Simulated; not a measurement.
{"formula": "MnF4", "space_group": "I4_1/a", "property": "refractive index and optical absorption", "method": {"name": "r²SCAN+U by independent particles, moved to HSE06's gap, without excitons, local fields, phonons or spin–orbit coupling", "program": "dft", "known_error": "We have no test on magnets, and in our tests on 54 other crystals with direct gaps over 1.2 eV, it missed the refractive index measured below the gap by 3% on average."}, "notes": ["In a magnet one shift for all transitions is crude, and those within an ion's own shell, which colour many such crystals, are missing.", "The onsets share the error of HSE06's gap. In our tests on 44 magnetic insulators of 3d metals, HSE06 missed the measured gap, mostly an edge of absorption, by 0.7 eV on average, and was usually too wide.", "Coordinates of k are in the reciprocal axes of the conventional cell.", "The remaining notes are on the crystal's structure and ground state.", "In our tests on five chlorides and bromides, the gap in r²SCAN with a U was up to 1.5 eV too narrow. We have tested no fluoride, whose gap may be several eV too narrow.", "r²SCAN+U can choose the wrong magnetic order, or give one to a crystal that really has none."], "caution": "The crystal's structure or ground state is in some doubt; see the notes after the results.", "values": {"refractive_index_at_long_wavelengths": 1.72, "electronic_permittivity": 2.95, "refractive_index_at_589_nm": 1.76, "refractive_index_at_589_nm_by_polarisation": {"across c": 1.76, "along c": 1.75}, "birefringence_at_long_wavelengths": 0.006, "birefringence_at_589_nm": 0.008, "abbe_number": 27, "onset_of_direct_absorption_at_1_per_μm_eV": 4.27, "onset_above_band_gap_eV": 0.09, "onset_of_direct_absorption_at_10_per_μm_eV": 5.55, "direct_absorption_at_589_nm_per_μm": 0, "efficiency_of_an_ideal_solar_cell_0.5_μm_thick_by_direct_absorption_percent": 0.0}, "structure": {"origin_choice": 2, "cell": {"a": 12.611, "c": 6.061}, "sites": [["Mn", "16f", 0.1203, 0.12, 0.2634], ["F", "16f", 0.0254, 0.3822, 0.2194], ["F", "16f", 0.0296, 0.3612, 0.7993], ["F", "16f", 0.1128, 0.0206, 0.4535], ["F", "16f", 0.1308, 0.017, 0.0264]], "relaxed_in": "r²SCAN+U (U = 1.7 eV on Mn)", "starting_structure": "a calculated one from the Materials Project"}, "ground_state": {"method": "r²SCAN+U", "program": "dft", "energy_above_hull_meV_per_atom": 0, "magnetic_order": "antiferromagnetic", "kind_of_order_is_decided_in_this_method": false}, "notes_on_the_results": {"notes": ["Every transition is moved up by 1.62 eV, which makes the least direct gap 4.26 eV, as in HSE06. The band gap in HSE06 is 4.18 eV, and without phonons nothing is absorbed between the two.", "The transition across r²SCAN+U's least direct gap, at a point near k = (0.42, 0, 0.03), is forbidden or nearly so: its Kane energy 2|p|²/m is under 0.01 eV. The first transition at that point whose mean Kane energy is 1 eV or more lies 2.74 eV higher.", "Some polarisation reaches 1 per μm at 4.26 eV, and at 4.50 eV all of them do, a spread of 0.24 eV. By axis, it is first reached at 4.26 eV across c and 4.50 eV along c.", "Up to 11 eV, the mean ε₂, smoothed, has peaks of 0.58 at 4.7 eV, 4.0 at 6.4 eV and 5.8 at 7.3 eV.", "The remaining notes are on the crystal's structure and ground state.", "The magnetic order is undecided, since the lowest states are too close to rank with confidence.", "The gap depends on the order: in r²SCAN+U and on the same k-points, another state, with a net moment of 3.0 μB per formula unit, has a gap that is 0.26 eV narrower."]}, "run_times": {"this_property": ["HSE06 single point with band energies (40 atoms, 24 k-points, bands at 2 k-points, spin-polarised): 2.2 min on 32 vCPUs (AMD EPYC).", "r²SCAN+U single point with independent-particle optics, 2 runs (40 atoms, 81 k-points, spin-polarised): 1.7 min (1 k-point for the optics, 100 empty bands) and 17 min (149 empty bands) on 16 vCPUs (AMD EPYC).", "Together these used 6.0 vCPU-hours."]}}